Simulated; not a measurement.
{"formula": "Y2Mo3O12", "space_group": "P-42_1m", "property": "point defect", "of": {"defect": "Mo on Y's site"}, "method": {"name": "HSE06 supercell at one k-point, with the atoms held where r²SCAN left them after a search in PBEsol, and corrected for its size", "program": "VASP 6.6.1, with our DFT code for the band gap and the permittivities, and pydefect 0.10.1 for the correction"}, "notes": ["Charges from +3 to −1 were calculated, in a supercell of 68 atoms whose images lie 10.4 Å apart. There, at one mean-value k-point, away from Γ, VASP relaxed 21 defect structures with PBEsol, and then, with r²SCAN, the best at each charge that the defect held. A relaxation stops, often at its first step in the second functional, once it is predicted to gain under 4 meV more in the first or 8 meV in the second, and that gain is counted. One that runs out of steps may have up to 50 meV left. The size correction (after Kumagai and Oba) uses a static permittivity of 8.0 to 8.3 by axis.", "VASP then ran HSE06 on five of the defect's structures and on the perfect cell, with the atoms held. Those are the states that were stable in r²SCAN or might become so, with any other spin that lay lowest in PBEsol but that neither of the two could hold, and the hybrid hasn't tested any other charge. The valence-band top is the perfect cell's highest level, moved by r²SCAN's step from its k-point to the true top, and the gap of 5.0 eV is HSE06's by our DFT code.", "Where Mo has a partly filled d or f shell, its levels are less sure, since its structures and spins come from semilocal functionals, and a hybrid too can misplace such a shell.", "Each charge's spin was chosen at a k-point that splits degenerate levels, and in PBEsol unless another came close there, so a higher one may be the true one. Only the nearest neighbours are listed, so longer bonds may be left out.", "In such a compound of Mo, HSE06's gap may be too wide as well as too narrow, and the levels' depths err with it.", "The remaining notes are on the crystal's structure and ground state.", "A real form can lie above another if it is made at high pressure or temperature. DFT can also misrank two forms, as r²SCAN puts rutile above anatase, and hcp Co above bcc.", "In a wide-gap oxide of Ti, V, Nb, Ta, Mo or W, the gap in r²SCAN is typically 0 to 15% below the measured edge of absorption, by our tests."], "caution": "Some of these results are doubtful; see the notes after them.", "values": {"host_band_gap_eV": 5.02, "stable_charges": [3, 2, 1, 0], "transition_levels": [{"charges": "+3/+2", "above_valence_band_eV": 1.0, "below_conduction_band_eV": 4.03}, {"charges": "+2/+1", "above_valence_band_eV": 1.83, "below_conduction_band_eV": 3.19}, {"charges": "+1/0", "above_valence_band_eV": 3.75, "below_conduction_band_eV": 1.28}]}, "structure": {"cell": {"a": 7.366, "c": 10.569}, "sites": [["Y", "4e", 0.1865, 0.6865, 0.2615], ["Mo", "2a", 0, 0, 0], ["Mo", "4e", 0.2069, 0.7069, 0.6444], ["O", "4e", 0.1946, 0.6946, 0.4789], ["O", "4e", 0.3734, 0.8734, 0.6904], ["O", "8f", 0.0045, 0.225, 0.704], ["O", "8f", 0.0407, 0.8095, 0.0967]], "relaxed_in": "r²SCAN", "starting_structure": "a calculated one from the Materials Project"}, "ground_state": {"method": "r²SCAN", "program": "our DFT code", "energy_above_hull_meV_per_atom": 8, "magnetic_order": "none"}, "notes_on_the_results": {"notes": ["As the Fermi level rises through the gap, the defect's charge goes from +3 to +2, then +1, then 0. (+3/+2) lies 1.00 eV above the valence-band top and 4.03 eV below the conduction-band bottom. (+2/+1) lies 1.83 eV above the valence-band top and 3.19 eV below the conduction-band bottom. (+1/0) lies 3.75 eV above the valence-band top and 1.28 eV below the conduction-band bottom. No negative state was found to be stable in the gap (though the crossing (0/−1) lies only 0.06 eV inside the conduction band).", "Counting from the valence-band top, the study from r²SCAN's energies, in the same gap, has (+3/+2) at 1.22 eV; (+2/+1) at 1.99 eV; (+1/0) at 3.75 eV; (0/−1) at 4.80 eV.", "At a charge of +3, it has 7 O at 1.89 to 2.11 Å, where Y had 7 O at 2.24 to 2.40 Å. At a charge of +2, with one unpaired electron and 89% of the atoms' spin on one Mo, it has 7 O at 1.96 to 2.14 Å, where Y had 7 O at 2.24 to 2.40 Å. At a charge of +1, with two unpaired electrons and 88% of the atoms' spin on one Mo, it has 7 O at 2.02 to 2.22 Å, where Y had 7 O at 2.24 to 2.40 Å. At a charge of 0, with three unpaired electrons and 82% of the atoms' spin on one Mo, it has 7 O at 1.99 to 2.32 Å, where Y had 7 O at 2.24 to 2.40 Å.", "At a charge of +3, HSE06 leaves a force of 0.9 eV/Å, net of any in the perfect cell, on an atom, so that state might gain up to some tenths of an eV by relaxing.", "In r²SCAN another spin lay about as low at a charge of −1. The hybrid may not have been run with that spin, so such a charge may be more stable than it seems here.", "The remaining notes are on the crystal's structure and ground state.", "The crystal lies 8 meV per atom above another structure of this formula, one built by analogy with a form of Sm₂Mo₃O₁₂, in space group C2/c."], "on_the_method": {"known_error": "This sort of defect wasn't checked systematically, but donors' levels deeper than 0.1 eV were 0.3 eV from measured ones on average, and anion vacancies' 0.5 eV."}}, "run_times": {"this_property": ["Our DFT code, r²SCAN single point (34 atoms, 3×3×3 k-mesh): 24 s on 4 vCPUs (Intel Xeon).", "Our DFT code, HSE06 single point with band energies (34 atoms, 8 k-points, bands at 1 k-point): 2.3 min on 16 vCPUs (Intel Xeon).", "Our DFT code, r²SCAN single point with band energies (34 atoms, 32 k-points, bands at 4 k-points): 42 s on 4 vCPUs (Intel Xeon).", "Our DFT code, r²SCAN DFPT Γ-point phonons, permittivity and Born charges with their ground state (34 atoms, 3×3×3 k-mesh, further k-points of its own for the field's response): 1.7 min on 16 vCPUs (AMD EPYC).", "pydefect, finite-size charge corrections, 26 runs: 2 to 3 s each on 4 vCPUs, summing to 56 s.", "Its runs, timed or not, include those on the perfect crystal, and the semilocal search for the defect's structures."]}}